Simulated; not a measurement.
{"material": "amorphous W₆₇N₃₃", "nominal_atomic_percent": {"N": 33.0, "W": 67.0}, "how_its_cells_were_made": "The learned potential PET-MAD-S 1.6 cooled 6 melts of about 100 atoms (starting temperature 4100 to 4500 K) at 91 to 99 K/ps, with its pressure corrected to DFT's, to 45% of their starting temperature, and then to 300 K in a few ps. VASP, in r²SCAN at one k-point, without spin, then relaxed each glass's atoms and volume at 0 K. Springs keep nitrogen atoms from pairing while a cell is hot, so a real melt might lose that nitrogen as gas. So fast a quench leaves more disorder than a real glass has, and the composition may really crystallise or unmix.", "cells": 6, "density": {"method": "The volume that VASP's r²SCAN gave after the learned potential's quench.", "known_error": "Against 31 measured amorphous metals it was 3% high on average, and its root-mean-square error in a change was 9%.", "g_per_cm3": 15.9}, "resistivity": {"method": "Calculated by the Kubo–Greenwood formula, in r²SCAN without spin, by our plane-wave PAW DFT code, at 500 eV on a shifted 3×3×3 mesh. The formula's delta function is broadened to a half-width of 0.1 eV at 1/e of its height. The cells' conductivities are averaged over the axes and then over the cells. The structure is VASP's relaxed one, with no thermal motion, so the temperature enters only by the Fermi function. Spin–orbit coupling, localisation beyond the cell, and a real sample's impurities, voids and surfaces are left out.", "known_error": "It narrowly missed our bar on 93 measured amorphous metals with under 40% of Mn, Fe and Co. It was about 10% low on average, and the root-mean-square error of the logarithm was 26% (32% among films), against 53% for one constant. By a split made afterwards, the 71 that are based on transition metals give 21% against 28%, with 83% of clearly different pairs in the right order, where our bar is 85%. All ten that measure over 300 µΩ cm came out at 0.4 to 0.7 of that. Only one of the 93 held nitrogen, and none was a boride or phosphide of an early transition metal.", "numerical_tests": "In tests on other cells, a 4×4×4 mesh moved seven resistivities by −2 to +7%. In PBEsol, 200 atoms moved three glasses' by about 1%, and raised a better conductor's by 19%. Our own sum on VASP's matrix elements agreed within 3% in three cells, in r²SCAN and PBEsol.", "cautions": ["Some of these results are doubtful; see the notes after them."], "at_300_k_microohm_cm": 203.0, "its_standard_error_over_the_cells": 4.0, "by_cell_microohm_cm": {"1": 199.0, "2": 199.0, "3": 222.0, "4": 207.0, "5": 197.0, "6": 194.0}, "at_other_broadenings_microohm_cm": {"0.05 eV": 212.0, "0.2 eV": 199.0, "0.4 eV": 190.0}, "notes_on_the_results": {"cautions": ["In cells 2, 3 and 5, the program found no broadening at which the conductivity is level at 300 K.", "The ten checked alloys that were calculated at over 200 µΩ cm came out at 0.5 to 1.4 of their measured values, and mostly too low."]}}, "thermal_conductivity": {"method": "The electrons' part is from the same Kubo–Greenwood sums, in r²SCAN without spin, by our plane-wave PAW DFT code. The vibrations' part is by the harmonic theory of Allen and Feldman, in r²SCAN without spin, by our plane-wave PAW DFT code. That relaxed the atoms of cells 1 and 2 again, and found the force constants by perturbation theory, at 500 eV and Γ with the levels smeared by 0.2 eV. They were interpolated to 4×4×4 wavevectors, and the theory's delta function was given a standard deviation of 0.57 to 0.6 meV. The structure is frozen at every temperature. Anharmonicity and the long free paths of sound waves are left out.", "known_error": "It failed our check on 17 totals from laboratories, with a root-mean-square error of the logarithm of 44%, against 42% for a guess from one resistivity for all. Without one paper's three Fe–Sn films, whose values are indirect, those are 27 and 39%. By a split made afterwards, the seven non-magnetic ones, all bulk glasses of Zr or Pd, give 9 and 15%, but are too few to judge by. The electrons' part has the resistivity's error. In five non-magnetic glasses the vibrations' part was 0.4 to 0.8 of what the measured total leaves after the Wiedemann–Franz law. Only room temperature was compared.", "total_at_300_k_w_per_m_k": 4.1, "electrons_part_at_300_k_w_per_m_k": 3.57, "their_lorenz_number_v2_per_k2": 2.41e-08, "vibrations_part_at_300_k_w_per_m_k": 0.53, "total_by_temperature_w_per_m_k": {"100 K": 1.62, "150 K": 2.28, "200 K": 2.9, "250 K": 3.5, "300 K": 4.1, "400 K": 5.29, "500 K": 6.48, "600 K": 7.7}}, "thermopower": {"method": "The same Kubo–Greenwood sums, in r²SCAN without spin, by our plane-wave PAW DFT code.", "known_error": "It isn't converged in the mesh or the broadening, and halving or doubling that flipped its sign in about a third of 270 alloys. In three papers' nine glasses, eight of them based on Ca or Ga, its sign was right, and its root-mean-square error was 4 µV/K, against 6 for guessing zero. It didn't follow their changes with composition.", "at_300_k_microvolt_per_k": -6.4, "its_standard_error_over_the_cells": 2.0, "at_other_broadenings_microvolt_per_k": {"0.05 eV": -5.2, "0.2 eV": -4.1}}, "density_of_states": {"method": "Our sums over the same levels, in r²SCAN without spin, by our plane-wave PAW DFT code, each broadened by exp(−x²/s²) with s = 0.15 eV, and counting both spins.", "known_error": "It wasn't checked against measurements. A measured Sommerfeld coefficient is larger than the bare one, by the electrons' coupling to vibrations and spins.", "at_the_fermi_level_per_ev_and_atom": 0.45, "bare_sommerfeld_coefficient_mj_per_k2_and_mole_of_atoms": 1.1, "by_depth_below_the_fermi_level_per_ev_and_atom": {"0.5 eV": 0.5, "1 eV": 0.56, "1.5 eV": 0.62, "2 eV": 0.68, "2.5 eV": 0.72, "3 eV": 0.73, "3.5 eV": 0.7, "4 eV": 0.62, "4.5 eV": 0.55, "5 eV": 0.5, "5.5 eV": 0.48, "6 eV": 0.5, "6.5 eV": 0.56, "7 eV": 0.58, "7.5 eV": 0.57, "8 eV": 0.51}}, "thermodynamics": {"method": "Our harmonic sums over the modes of cells 1 and 2, in r²SCAN without spin, by our plane-wave PAW DFT code, at constant volume and with no part for electrons or spins.", "known_error": "They weren't checked against measurements. They leave out anharmonicity, expansion, the glass transition and the configurational entropy.", "heat_capacity_j_per_g_k": {"100 K": 0.0964, "150 K": 0.123, "200 K": 0.141, "250 K": 0.154, "300 K": 0.163, "400 K": 0.174, "500 K": 0.181, "600 K": 0.185}, "vibrational_entropy_at_300_k_j_per_k_and_mole_of_atoms": 27.7, "zero_point_energy_mev_per_atom": 51.1}, "run_times": ["r²SCAN ground state and Kubo–Greenwood sums in our DFT code, 6 runs (97 to 103 atoms): 141 to 184 s each on 16 vCPUs (AMD EPYC).", "r²SCAN relaxation, perturbation theory and Allen–Feldman sums in our DFT code, 2 runs (97 to 103 atoms): 466 to 630 s each on 16 vCPUs (AMD EPYC)."]}